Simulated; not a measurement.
{"formula": "Li4Ca(BO3)2", "space_group": "Pnnm", "property": "point defect", "of": {"defect": "F on O's site", "site": ["O", "4g", 0.2526, 0.8584, 0]}, "method": {"name": "r²SCAN supercell at one k-point, searched from several starting structures in PBEsol, corrected for its size, and set against HSE06's band edges", "program": "VASP 6.6.1, with our DFT code for the band edges and the permittivity, and pydefect 0.10.1 for the correction"}, "notes": ["The remaining notes are on the crystal's structure and ground state.", "The gap in r²SCAN is typically 20 to 30% too narrow, by our tests."], "caution": "Some of these results are doubtful; see the notes after them.", "structure": {"cell": {"a": 8.055, "b": 9.211, "c": 3.464}, "sites": [["Li", "4g", 0.169, 0.4523, 0], ["Li", "4g", 0.4854, 0.8019, 0], ["Ca", "2a", 0, 0, 0], ["B", "4g", 0.2274, 0.7098, 0], ["O", "4g", 0.0711, 0.6499, 0], ["O", "4g", 0.2526, 0.8584, 0], ["O", "4g", 0.3647, 0.6188, 0]], "relaxed_in": "r²SCAN", "starting_structure": "a calculated one from the Materials Project"}, "values": {"host_band_gap_eV": 6.68, "stable_charges": [1, -1], "further_charges_may_be_stable": true, "transition_levels": [{"charges": "+1/-1", "above_valence_band_eV": 4.81, "below_conduction_band_eV": 1.87}], "formation_energy_with_fermi_level_at_valence_band_top_eV": {"+1": -2.44, "0": 2.41, "-1": 7.18}, "formation_energy_with_fermi_level_in_mid_gap_eV": 0.9, "growth_for_these_energies": {"favours_the_defect": "most", "chemical_potentials_from_elements_at_0_K_eV": {"F": -5.2, "O": -4.49}, "in_equilibrium_with": ["solid LiCaBO₃ from the Materials Project", "solid CaB₆ from the Materials Project", "solid LiF from the Materials Project", "solid LiBO₂ from the Materials Project"]}, "capture_of_a_carrier": {"charge_before": -1, "captures": "hole", "zero_phonon_line_eV": 4.77, "relaxation_energy_eV": 2.58, "mean_phonon_energy_meV": 82, "huang_rhys_factor": 31.4, "classical_barrier_to_nonradiative_capture_eV": 0.47, "emission_peak_if_radiative_eV": 2.2, "emission_width_at_300_K_eV": 1.13}}, "ground_state": {"method": "r²SCAN", "program": "our DFT code", "energy_above_hull_meV_per_atom": 0, "magnetic_order": "none"}, "notes_on_the_results": {"notes": ["Charges from +1 to −1 were calculated, in a supercell of 104 atoms whose images lie 10.6 Å apart. There, at one mean-value k-point, away from Γ, VASP relaxed 13 defect structures with PBEsol, and then, with r²SCAN, the best at each charge that the defect held. A relaxation stops, often at its first step in the second functional, once it is predicted to gain under 4 meV more in the first or 8 meV in the second, and that gain is counted. One that runs out of steps may have up to 50 meV left. The size correction (after Kumagai and Oba) uses a static permittivity of 5.6 to 11.6 by axis. Of three sites it is on the one that is lowest at a charge of +1, by 0.02 and 0.06 eV in PBEsol. Its other charges were started only there, and on another site its levels may differ.", "Aligned by the mean electrostatic potential, HSE06's valence-band top lies 0.86 eV below r²SCAN's, and its conduction-band bottom 0.32 eV above r²SCAN's, whose gap is 5.50 eV with the supercell's settings. Unless it is said below, a deep level stays put while those edges move, so its depth changes by that edge's shift.", "The level (+1/−1) takes more than one electron at once, but there the charge 0 lies 0.04 eV higher, so near that a negative U isn't shown.", "At a charge of +1, it has 1 B at 1.50 Å and 3 Li at 2.06 to 2.25 Å, where O had 1 B at 1.38 Å and 3 Li at 1.95 to 2.04 Å. At a charge of −1, it has 3 Li at 1.86 to 1.92 Å and 1 Ca at 2.35 Å, where O had 1 B at 1.38 Å, 3 Li at 1.95 to 2.04 Å and 1 Ca at 2.42 Å (of which 1 B is now 2.57 Å away), and lies 0.6 Å off the site, and one B atom has moved 1.0 Å away from the defect's site.", "At a charge of −1 the defect can capture a hole from the valence-band top, which frees 4.77 eV. The atoms then move, by 3.7 amu^½ Å in mass-weighted distance, and give 2.58 eV to phonons, so the emission peaks at 2.20 eV. Of that relaxation, 0.47 eV is the correction for the cell's size, mostly for the ions' polarisation beyond it. The motion and its forces are only those within the cell. By the forces that set off that motion, the phonons' mean energy is 82 meV, and so the Huang–Rhys factor is 31. That makes the band 1.08 eV wide at half its height in the cold, and 1.13 eV at 300 K. The two states' parabolas cross 0.47 eV up, which is the classical barrier to capture without light. Any error in HSE06's gap passes into these energies. This capture is at the level (0/−1), 4.77 eV above the valence-band top and 1.91 eV below the conduction-band bottom. That isn't among the levels above, since the state at a charge of 0 misses being stable by 0.04 eV where it comes nearest. In that state, with one unpaired electron and 53% of the atoms' spin on one B, it has 3 Li at 1.87 to 1.96 Å, 1 Ca at 2.36 Å and 1 B at 2.36 Å, where O had 1 B at 1.38 Å, 3 Li at 1.95 to 2.04 Å and 1 Ca at 2.42 Å, and lies 0.5 Å off the site. Stiff modes rule the phonons' mean energy, so the Huang–Rhys factor is a lower bound. The hole is taken from its band's edge, though by this method it first traps itself in this crystal, by 1.09 eV, which would lower the zero-phonon line by as much. In our tests in GaN, this method's emission peaks were 0.15 to 0.9 eV too low.", "F₂ and O₂ are taken as no richer than at 1000 K and 1 bar, and all else is at 0 K. With the Fermi level less than 2.44 eV above the valence-band top its energy is below zero, so it would form until it had pushed the Fermi level back.", "Only the nearest neighbours are listed, so longer bonds may be left out. HSE06 often makes so wide a gap too narrow, by a few tenths of an eV or, in the widest, by over 2 eV, so levels may lie further from one edge or both than is given, and one just inside the true gap may be missed. The edges' error also passes into the formation energies of charged states, and of those with a shallow or localised carrier."], "on_the_method": {"known_error": "Twenty donors' levels were 0.15 eV from measured ones on average, but the seven deeper than 0.1 eV were 0.4 off and the worst 1.4; formation energies were 0.5 eV off for Schottky and Frenkel pairs, nearly all in halides, and a like calculation of neutral oxygen vacancies was 0.8 eV off."}}, "run_times": {"this_property": ["Our DFT code, r²SCAN single point (26 atoms, 40 k-points): 9 s on 4 vCPUs (Intel Xeon).", "Our DFT code, HSE06 single point with band energies (26 atoms, 24 k-points, bands at 1 k-point): 60 s on 16 vCPUs (Intel Xeon).", "Our DFT code, r²SCAN single point with band energies (26 atoms, 108 k-points, bands at 4 k-points): 11 s on 4 vCPUs (Intel Xeon).", "Our DFT code, r²SCAN DFPT Γ-point phonons, permittivity and Born charges with their ground state (26 atoms, 40 k-points, further k-points of its own for the field's response): 39 s on 16 vCPUs (AMD EPYC).", "pydefect, finite-size charge corrections, 13 runs: 2 to 4 s each on 4 vCPUs, summing to 31 s.", "Its runs, timed or not, include those on the perfect crystal, and any on an element, but not those behind its hull of competing phases."]}}